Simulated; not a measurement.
{"formula": "Rb3CePu2Se6", "space_group": "C2/m", "property": "effective masses", "method": {"name": "r²SCAN+rVV10 without spin–orbit coupling or phonons, as the bare bands' conductivity masses, averaged over each edge's carriers at 300 K", "program": "The DFT code and BoltzTraP2 26.3.1"}, "notes": ["A carrier's mass is the harmonic mean over directions.", "The distance to the next band is the least at one k-point, among the states within 0.1 eV of the edge.", "A density-of-states mass is that of one band with both spins which would hold as many carriers.", "The moments are held in their order, which a real crystal may have lost at 300 K. Another order, even of nearly the same energy, can halve or double a heavy mass.", "Values are capped at 50 mₑ. A heavier mass is only rough, and the interpolation's noise can make it far too light.", "In reality an actinide's 5f bands are much changed by spin–orbit coupling and by correlation, which are left out, so the figures for any edge that is made of them are only a rough guide.", "Coordinates of k are in the reciprocal axes of the conventional cell.", "The remaining notes are on the crystal's structure and ground state.", "r²SCAN leaves the 4f electron of trivalent Ce at the Fermi level, which can make an insulator a metal. A partly filled 4f shell has several states in r²SCAN, and a calculation can end in one that is up to 0.1 eV per atom above the lowest.", "A partly filled 5f shell has several states in r²SCAN, and a calculation can end in one that is up to 0.1 eV per atom above the lowest, with another gap and another ranking of the magnetic orders.", "r²SCAN puts the filled 5f levels of plutonium too high and the empty ones too low, so the real gap may be much wider than r²SCAN's.", "r²SCAN+rVV10 can choose the wrong magnetic order, or give one to a crystal that really has none."], "caution": "Some of these results are doubtful; see the notes after them.", "structure": {"cell": {"a": 7.496, "b": 13.104, "c": 8.249, "beta": 107.81}, "sites": [["Rb", "2a", 0, 0, 0], ["Rb", "4g", 0, 0.3342, 0], ["Ce", "2d", 0, 0.5, 0.5], ["Pu", "4h", 0, 0.1668, 0.5], ["Se", "4i", 0.2286, 0, 0.7003], ["Se", "8j", 0.2354, 0.3316, 0.7006]], "relaxed_in": "r²SCAN+rVV10", "starting_structure": "a calculated one from the Alexandria database"}, "values": {"electron_mass_mₑ": 18, "electron_masses_by_direction_mₑ": {"along b": 11, "at 2° from a": 14, "at 2° from the normal to the ab plane": "over 50"}, "electron_density_of_states_mass_mₑ": 9.5, "effective_density_of_conduction_states_at_300_K_per_cm3": 7.4e+20, "conduction_bottom_at": "zone-boundary point k = (0, 0, 0.5)", "distance_to_the_next_conduction_band_of_its_spin_eV": 0.01, "distance_to_the_conduction_bottom_of_the_other_spin_eV": 0.97, "hole_mass_mₑ": "over 50", "hole_masses_by_direction_mₑ": {"along b": "over 50", "at 7° from a": "over 50", "at 7° from the normal to the ab plane": "over 50"}, "hole_density_of_states_mass_mₑ": 17, "effective_density_of_valence_states_at_300_K_per_cm3": 1.8e+21, "valence_top_at": "Γ", "distance_to_the_next_valence_band_of_its_spin_eV": 0.39, "distance_to_the_valence_top_of_the_other_spin_eV": 1.63}, "ground_state": {"method": "r²SCAN+rVV10", "program": "dft", "energy_above_hull_meV_per_atom": 0, "magnetic_order": "ferromagnetic", "kind_of_order_is_decided_in_this_method": false}, "notes_on_the_results": {"notes": ["Electrons, whose edge lies at the zone-boundary point k = (0, 0, 0.5): 10.6 mₑ along b, 14.3 at 2° from a and 240 at 2° from the normal to the ab plane, with a harmonic mean of 17.8. Their density-of-states mass, that of one band with both spins which would hold as many carriers as all their valleys do, is 9.51 mₑ. At the edge's own wavevector, the next band of its spin lies 0.04 eV higher. Among the states within 0.1 eV of the edge, that vertical distance falls to about 0.01 eV. The other spin's edge lies about 0.97 eV higher.", "The valence band comes within 0.02 eV of its top at the zone-boundary point k = (0, 0, 0.5) too.", "Holes, whose edge lies at Γ: 300 mₑ along b, 750 at 7° from a and 2000 at 7° from the normal to the ab plane, with a harmonic mean of 580. Their band comes within 0.02 eV of that edge at the zone-boundary point k = (0, 0, 0.5), where the gap counts as direct. Their density-of-states mass, that of one band with both spins which would hold as many carriers as all their valleys do, is 17.4 mₑ. At the edge's own wavevector, the next band of its spin lies 0.39 eV lower. Among the states within 0.1 eV of the edge, that vertical distance is no smaller. The other spin's edge lies about 1.63 eV lower.", "HSE06 puts the conduction bottom at zone-boundary point k = (0.5, 0.5, −0.5), so the electrons' masses may differ from these.", "The gap of these bands, 0.32 eV, is well under HSE06's, 2.04, so their edges may be other states than the real ones, or have other shapes.", "The conduction band may be cerium's 4f, which r²SCAN misplaces.", "The remaining notes are on the crystal's structure and ground state.", "The ground state's moments on plutonium are the spins alone, without the orbital moments that spin–orbit coupling brings. The real moments on plutonium, and their order, may be quite different, or they may vanish.", "The magnetic order is undecided, since the lowest states are too close to rank with confidence."], "on_the_method": {"known_error": "We have no test on magnets or on bands as narrow as its electrons' and holes', whose masses depend strongly on the functional, and whose real carriers often hop as small polarons."}}, "run_times": {"this_property": ["r²SCAN+rVV10 single point with band energies, 5 runs (12 atoms, 120 k-points, spin-polarised): from 75 s to 8.0 min (both of those: bands at 55 k-points) on 16 vCPUs, summing to 21 min.", "BoltzTraP2, band interpolation and Boltzmann transport (12 atoms, 6 bands, 254 irreducible k-points): 4 s on 4 vCPUs (AMD EPYC).", "Together these used 5.7 vCPU-hours."]}}